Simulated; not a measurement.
{"formula": "LuYSi2O7", "space_group": "C2", "property": "refractive index and optical absorption", "method": {"name": "r²SCAN by independent particles, moved to HSE06's gap, without excitons, local fields, phonons or spin–orbit coupling", "program": "dft", "known_error": "In our tests on 54 crystals with direct gaps over 1.2 eV, it missed the refractive index measured below the gap by 3% on average, while Abbe numbers were about a quarter too high, and absorption near the edge was often only half the measured."}, "notes": ["r²SCAN puts lutetium's filled 4f level too high, so it may form the valence top here or mix into it, where a real crystal's doesn't.", "The onsets share the error of HSE06's gap. In our tests on 19 crystals other than halides to which it gave over 6 eV, HSE06 missed the measured gap, mostly an edge of absorption, by 0.65 eV on average, and was usually too narrow.", "The remaining notes are on the crystal's structure and ground state.", "The gap in r²SCAN is typically 20 to 30% too narrow, by our tests."], "caution": "Some of these results are doubtful; see the notes after them.", "values": {"refractive_index_at_long_wavelengths": 1.72, "electronic_permittivity": 2.96, "refractive_index_at_589_nm": 1.74, "refractive_index_at_589_nm_by_polarisation": {"at 4° from c": 1.7, "along b": 1.75, "nearly perpendicular to the bc plane": 1.76}, "birefringence_at_long_wavelengths": 0.05, "birefringence_at_589_nm": 0.052, "abbe_number": 66, "onset_of_direct_absorption_at_1_per_μm_eV": 7.19, "onset_above_band_gap_eV": 0.63, "onset_of_direct_absorption_at_10_per_μm_eV": 7.77, "direct_absorption_at_589_nm_per_μm": 0, "efficiency_of_an_ideal_solar_cell_0.5_μm_thick_by_direct_absorption_percent": 0.0}, "structure": {"cell": {"a": 6.824, "b": 8.901, "c": 4.727, "beta": 101.89}, "sites": [["Lu", "2a", 0, 0, 0], ["Y", "2a", 0, 0.6134, 0], ["Si", "4c", 0.2187, 0.3104, 0.4125], ["O", "2b", 0, 0.3237, 0.5], ["O", "4c", 0.1183, 0.8086, 0.2849], ["O", "4c", 0.2288, 0.1581, 0.2237], ["O", "4c", 0.2428, 0.4585, 0.219]], "relaxed_in": "r²SCAN", "starting_structure": "a guess, made by putting other elements into another crystal's structure, and relaxing or resizing it with learned potentials"}, "ground_state": {"method": "r²SCAN", "program": "dft", "energy_above_hull_meV_per_atom": 0, "magnetic_order": "none"}, "notes_on_the_results": {"notes": ["Every transition is moved up by 1.19 eV, which makes the least direct gap 6.57 eV, as in HSE06. That is also its band gap.", "The transition across r²SCAN's least direct gap, at Γ, is weak: its Kane energy 2|p|²/m is 0.45 eV, as a mean over polarisations. The first transition at that point whose mean Kane energy is 1 eV or more lies 0.77 eV higher.", "Direct absorption that is under 1 per μm, but can still matter in a thick piece, begins at the least direct gap of 6.57 eV.", "Some polarisation reaches 1 per μm at 6.68 eV, and at 7.58 eV all of them do, a spread of 0.90 eV. The first polarisation lies at 36° from a and the last at 6° from c, 48° apart.", "Up to 14 eV, the mean ε₂, smoothed by 0.1 eV, has a peak of 4.3 at 11.7 eV.", "Spin–orbit coupling, which is left out, narrows the band gap by 0.06 eV, and may move the onsets by as much."]}, "run_times": {"this_property": ["HSE06 single point with band energies (11 atoms, 36 k-points, bands at 4 k-points): 9 s on 16 vCPUs (AMD EPYC).", "r²SCAN single point with independent-particle optics (11 atoms, 120 k-points, 60-point k-mesh for the optics, 85 bands, k·p interpolation between the k-points): 54 s on 4 vCPUs (AMD EPYC).", "r²SCAN single point with independent-particle optics (11 atoms, 120 k-points, 1 k-point for the optics, 31 empty bands): 21 s on 4 vCPUs (AMD EPYC).", "Together these used 7.4 vCPU-minutes."]}}